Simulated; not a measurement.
{"formula": "Cu2RhGa", "space_group": "F-43m", "property": "relaxed structure and formation energy", "method": {"name": "r²SCAN", "program": "dft", "known_error": "On alloys and other crystals with few anions or none in our tests, it missed measured formation enthalpies by 0.05 eV per atom and volumes by 1.5% on average. Its competing phases and elements may have used any of our builds. Put on one zero, their energies agreed within 0.13 meV per atom in nine of ten, but about one magnetic run in fifty ended in another state."}, "notes": ["A learned potential took the relaxation's first steps, and DFT finished it. No distortion of lower symmetry was looked for, except any that an order of spins or orbitals brings, so the crystal may be unstable against one.", "The hull is built from a list of measured and predicted phases of these elements, in the same method. Most of those were relaxed by a learned potential and then loosely by DFT, which in a few left the potential's cell as it was.", "In our tests the cohesive energies of 22 transition metals missed by 0.4 eV per atom on average, and a compound carries its elements' errors in proportion.", "The states at the Fermi level are averaged over about 0.1 eV.", "A label such as Cu1 counts that element's sites, in the structure's order.", "The formation energy is relative to fcc Cu, fcc Rh and α-Ga.", "Our list of phases has no other structure of this formula, so none was compared."], "structure": {"cell": {"a": 5.875}, "sites": [["Cu", "4a", 0, 0, 0], ["Cu", "4c", 0.25, 0.25, 0.25], ["Rh", "4b", 0.5, 0.5, 0.5], ["Ga", "4d", 0.75, 0.75, 0.75]], "relaxed_in": "r²SCAN", "before_relaxation": {"source": "a calculated one from the Open Quantum Materials Database", "space_group": "F-43m", "cell": {"a": 5.938}, "sites": [["Cu", "4a", 0, 0, 0], ["Cu", "4c", 0.25, 0.25, 0.25], ["Rh", "4b", 0.5, 0.5, 0.5], ["Ga", "4d", 0.75, 0.75, 0.75]]}}, "values": {"formation_energy_eV_per_atom": -0.267, "energy_above_hull_meV_per_atom": 97, "cohesive_energy_eV_per_atom": 4.28, "band_gap_eV": 0.0, "states_at_fermi_level_per_eV_per_atom": 0.44, "unenhanced_sommerfeld_coefficient_mJ_per_K2_per_mol_of_atoms": 1.05, "density_g_per_cm3": 9.82, "volume_Å3_per_atom": 12.67, "magnetic_order": "none", "dimensions_of_bonding": 3, "is_polar": false, "nearest_neighbours_Å": {"Cu–Cu": 2.54, "Cu–Ga": 2.54, "Cu–Rh": 2.54}, "neighbours": {"Cu1": "4 Cu at 2.54 Å, 4 Ga at 2.54 Å and 6 Rh at 2.94 Å", "Cu2": "4 Cu at 2.54 Å, 4 Rh at 2.54 Å and 6 Ga at 2.94 Å", "Rh": "10 Cu (4 at 2.54 and 6 at 2.94 Å) and 4 Ga at 2.54 Å", "Ga": "10 Cu (4 at 2.54 and 6 at 2.94 Å) and 4 Rh at 2.54 Å"}, "lowest_mixture_of_other_formulas": [{"formula": "RhGa", "space_group": "Pm-3m", "share_of_atoms": 0.5, "formation_energy_eV_per_atom": -0.727, "structure_is_from": "the Materials Project"}, {"formula": "Cu", "share_of_atoms": 0.5}], "energy_above_that_mixture_meV_per_atom": 97}, "notes_on_the_results": {"notes": ["No lower state came from starting with parallel or opposed spins."]}, "run_times": {"relaxation_and_ground_state": ["The learned potential PET-MAD, first guess at the structure, which DFT may not use (4 atoms): 14 s on 4 vCPUs (AMD EPYC).", "r²SCAN single point, 8 runs: from 10 s (4 atoms, 9×9×9 k-mesh, light settings) to 39 s (8 atoms, 432 k-points, spin-polarised, light settings) on 4 vCPUs (Intel Xeon), summing to 2.4 min.", "r²SCAN relaxation, 2 runs (4 atoms, 5 steps): 15 s (9×9×9 k-mesh) and 39 s (16×16×16 k-mesh) on 4 vCPUs (Intel Xeon).", "r²SCAN single point with band energies (4 atoms, 1,024 k-points, bands at 145 k-points): 19 s on 4 vCPUs (Intel Xeon).", "Together these used 15 vCPU-minutes."]}}